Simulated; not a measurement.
{"formula": "Tl2OsO2F4", "space_group": "C2/m", "property": "Bader charges", "method": {"name": "r²SCAN, with Bader's analysis of the density", "program": "our DFT code", "known_error": "In our tests on over 100 crystals, our DFT code's and VASP's mean charges of an element differed by 0.01 e in the median, and by about 0.3 e at most, in perchlorates, where our DFT code's match a calculation with all the electrons."}, "notes": ["A Bader charge is not an oxidation state: in a salt it's usually smaller, and in an alloy it also counts how the atoms share the space.", "Our own script averages the atoms' charges, and gives any maximum of the density on a bond between two like atoms of a non-metal or metalloid to those atoms.", "The values leave out spin–orbit coupling.", "The remaining notes are on the crystal's structure and ground state.", "The gap in r²SCAN is typically 20 to 30% too narrow, by our tests."], "structure": {"cell": {"a": 10.118, "b": 6.089, "c": 4.769, "beta": 91.31}, "sites": [["Tl", "4i", 0.3358, 0, 0.6959], ["Os", "2a", 0, 0, 0], ["O", "4i", 0.1348, 0, 0.2327], ["F", "8j", 0.0841, 0.2411, 0.789]], "relaxed_in": "r²SCAN", "starting_structure": "a calculated one from the Alexandria database"}, "values": {"mean_charges_e": {"Tl": 0.92, "Os": 2.66, "O": -0.85, "F": -0.7}, "mean_basin_volumes_Å3": {"Tl": 26.5, "Os": 10.3, "O": 14.7, "F": 13.6}}, "ground_state": {"method": "r²SCAN", "program": "our DFT code", "energy_above_hull_meV_per_atom": 18, "magnetic_order": "none"}, "run_times": {"this_property": ["Our DFT code, r²SCAN single point with Bader charges (9 atoms, 256 k-points): 23 s on 4 vCPUs (Intel Xeon)."]}}